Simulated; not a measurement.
{"formula": "Fe6AlSi", "space_group": "P4/mmm", "property": "electric field gradients and quadrupole couplings", "method": {"name": "r²SCAN", "program": "dft", "known_error": "In our tests on 74 crystals, none a known magnet or with a U, 83 quadrupole couplings lay typically 10% from the measured ones, but small ones can be far off, and in four salts with nearly degenerate d orbitals Fe's Mössbauer splittings were mostly 1.6 to 3 times too large."}, "notes": ["The gradients are for atoms at rest. Vzz is the tensor's principal value of largest size. A coupling is the size of eQVzz/h, for the isotope's tabulated quadrupole moment Q (Stone, IAEA, INDC(NDS)-0833, 2021). A site's number counts its element's sites in the structure's order.", "The gradients are those of the magnetic state, whose order, uneven filling of the orbitals or slight distortion can give a site a gradient or an asymmetry that the structure's symmetry forbids. Where it makes a site's atoms differ, the largest is given. An NQR line leaves out the hyperfine field of that order, which would split it.", "The remaining notes are on the crystal's structure and ground state.", "r²SCAN puts the magnetic metals Cr, Fe and Co too low in energy beside many of their compounds, so one that has been made can seem unstable, most of all where that element is among its competing phases.", "r²SCAN can give a metal moments that are too large, or that the real one lacks, and can choose the wrong order."], "caution": "Some of these results are doubtful; see the notes after them.", "structure": {"cell": {"a": 4.186, "c": 5.356}, "sites": [["Fe", "1a", 0, 0, 0], ["Fe", "1d", 0.5, 0.5, 0.5], ["Fe", "4i", 0, 0.5, 0.2398], ["Al", "1b", 0, 0, 0.5], ["Si", "1c", 0.5, 0.5, 0]], "relaxed_in": "r²SCAN", "starting_structure": "a calculated one from the Open Quantum Materials Database"}, "values": {"sites": {"Fe1": {"Vzz_1e21_V_per_m2": -0.15, "asymmetry": 0.0}, "Fe2": {"Vzz_1e21_V_per_m2": 2.04, "asymmetry": 0.0}, "Fe3": {"Vzz_1e21_V_per_m2": -0.85, "asymmetry": 0.63}, "Al": {"Vzz_1e21_V_per_m2": -0.52, "asymmetry": 0.0, "Vzz_axis": "along c (towards a neighbouring Fe)", "isotope": "27Al", "quadrupole_coupling_size_MHz": 1.85, "highest_NQR_line_MHz": 0.556}, "Si": {"Vzz_1e21_V_per_m2": -0.11, "asymmetry": 0.0}}}, "ground_state": {"method": "r²SCAN", "program": "dft", "energy_above_hull_meV_per_atom": 22, "magnetic_order": "ferromagnetic"}, "notes_on_the_results": {"notes": ["By Löwdin's projections, Al's p orbital along the axis of Vzz holds 0.96 electrons, and the two across it 0.97 each on average. These counts move charge from anions to cations, so they compare only between sites with like neighbours, and to about 0.03 electron. In our tests an imbalance of under 0.2 electron followed the gradient poorly.", "At Fe1, Fe2, Fe3 and Si, a coarser mesh of k-points may change the gradient by up to a quarter, or by 0.04 × 10²¹ V/m² where it is small.", "The remaining notes are on the crystal's structure and ground state.", "Another structure of this formula, one built by analogy with a form of Ni₆AlSi, in space group P4/mmm too but with its atoms arranged differently, lies 13 meV per atom below the crystal."]}, "run_times": {"this_property": ["r²SCAN single point with electric field gradients, 2 runs (8 atoms, spin-polarised): 34 s (1,936 k-points) and 55 s (4,312 k-points) on 16 vCPUs (AMD EPYC).", "r²SCAN single point (8 atoms, 972 k-points, spin-polarised): 75 s on 4 vCPUs (AMD EPYC).", "Together these used 29 vCPU-minutes."]}}